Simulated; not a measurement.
{"formula": "LaRhIn3", "space_group": "Pnma", "property": "orbital make-up of the electronic states", "method": {"name": "r²SCAN, with Löwdin's projections of the states", "program": "our DFT code", "known_error": "In our tests on 61 crystals, our DFT code and VASP agreed within 0.05 eV on a centre and 1 point on a share nine times in ten, but another choice of orbitals often changes a share by 10 to 60% of itself, and typically moves a centre by 0.1 eV, or by 0.3 for an early metal's d and 0.7 for a metal's p."}, "notes": ["Our DFT code projects the states on free atoms' orbitals, made orthogonal by Löwdin's method, and our own script averages over energy, so counts and shares are approximate.", "A shell's centre is the mean energy of the middle 80% of its filled states, over all its element's atoms, and its marks are the means around their 10% and 90% points. Its count includes its share of the bonds, so a formally empty shell has one too.", "Energies are from the Fermi level, and states are counted down to −12 eV, or −17 for La 5d, In 5s and In 5p. A shell may have gaps between its marks, so its centre is a mean and needn't be a level. Weight in a distant band can pull a mark far out, and the centre too.", "Densities of states are of both spins, and are converged to about 5%, except beside narrow peaks and in dips. Those at the Fermi level are averaged over about 0.1 eV, so beside a steep edge they take in its tail.", "The rest of the states lies in shells that aren't named, such as most elements' outer s, or in no orbital, as between the atoms. Most metals' empty p shells aren't projected on, so their neighbours' counts and shares take in part of that weight.", "The d shell of La is wide enough to take in part of the neighbours' states, so its weight in the filled states and at the Fermi level can be too high.", "The f shell of La is empty in the free atom, so its count is mixed in from other states, and its weight in the filled states and at the Fermi level depends much on the projection.", "These states are calculated without spin–orbit coupling, which would split In 5p."], "values": {"filled_shells": {"La 5d": {"electrons_per_atom": 2.1, "centre_eV": -2.08, "lower_mark_eV": -5.8, "upper_mark_eV": -0.4}, "La 4f": {"electrons_per_atom": 0.2, "centre_eV": -1.28, "lower_mark_eV": -3.8, "upper_mark_eV": -0.2}, "Rh 4d": {"electrons_per_atom": 8.4, "centre_eV": -2.29, "lower_mark_eV": -3.8, "upper_mark_eV": -1.0}, "In 5s": {"electrons_per_atom": 1.1, "centre_eV": -5.66, "lower_mark_eV": -8.2, "upper_mark_eV": -2.2}, "In 5p": {"electrons_per_atom": 2.0, "centre_eV": -2.78, "lower_mark_eV": -6.7, "upper_mark_eV": -0.5}}, "states_at_the_fermi_level_per_eV_per_atom": 0.52, "mean_states_per_eV_per_atom_in_ranges_from_the_fermi_level": {"−1.5 to 0 eV": 0.65, "−0.3 to 0 eV": 0.46, "0 to 0.3 eV": 0.62, "0 to 1.5 eV": 0.46}, "shares_at_the_fermi_level_percent": {"In 5p": 37, "La 5d": 30, "Rh 4d": 20, "In 5s": 4, "La 4f": 4, "the rest": 4}, "states_at_the_fermi_level_per_eV_per_atom_of_its_element": {"La 5d": 0.78, "La 4f": 0.099, "Rh 4d": 0.53, "In 5s": 0.036, "In 5p": 0.32}}, "structure": {"cell": {"a": 9.116, "b": 4.511, "c": 11.684}, "sites": [["La", "4c", 0.2004, 0.25, 0.0076], ["Rh", "4c", 0.1146, 0.25, 0.3566], ["In", "4c", 0.0543, 0.25, 0.5859], ["In", "4c", 0.3547, 0.25, 0.7135], ["In", "4c", 0.3942, 0.25, 0.2926]], "relaxed_in": "r²SCAN", "starting_structure": "a calculated one from the Alexandria database"}, "ground_state": {"method": "r²SCAN", "program": "our DFT code", "energy_above_hull_meV_per_atom": 37, "magnetic_order": "none"}, "notes_on_the_results": {"notes": ["Within 1.5 eV of the Fermi level the density of states, per eV and atom and averaged over about 0.1 eV, is highest (0.79) at −1.10 eV. Within 1.5 eV of the Fermi level it is lowest (0.35) at +1.05 eV."]}, "run_times": {"this_property": ["Our DFT code, r²SCAN single point with density of states (20 atoms, 96 k-points, 720-point k-mesh for the density of states): 2.4 min on 16 vCPUs (Intel Xeon)."]}}